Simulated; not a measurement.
{"formula": "V9Au2Al", "space_group": "Pmmm", "property": "Bader charges", "method": {"name": "r²SCAN, with Bader's analysis of the density", "program": "our DFT code", "known_error": "In our tests on over 100 crystals, our DFT code's and VASP's mean charges of an element differed by 0.01 e in the median, and by about 0.3 e at most, in perchlorates, where our DFT code's match a calculation with all the electrons."}, "notes": ["Sites are numbered by element in the order of the structure's list, and are given only where an element's atoms differ by 0.05 e or more.", "A Bader charge is not an oxidation state: in a salt it's usually smaller, and in an alloy it also counts how the atoms share the space.", "Our own script averages the atoms' charges, and gives any maximum of the density on a bond between two like atoms of a non-metal or metalloid to those atoms.", "Electrons between the atoms, as in an electride, count as an atom's unless the density has a maximum there.", "The values leave out spin–orbit coupling.", "The remaining notes are on the crystal's structure and ground state.", "r²SCAN can give a metal moments that are too large, or that the real one lacks, and can choose the wrong order."], "caution": "The crystal's structure or ground state is in some doubt; see the notes after the results.", "structure": {"cell": {"a": 4.864, "b": 4.862, "c": 14.577}, "sites": [["V", "2i", 0.2509, 0, 0], ["V", "2n", 0, 0.2511, 0.5], ["V", "2t", 0.5, 0.5, 0.0823], ["V", "2t", 0.5, 0.5, 0.25], ["V", "2t", 0.5, 0.5, 0.4169], ["V", "4u", 0, 0.2508, 0.1699], ["V", "4w", 0.2455, 0, 0.3339], ["Au", "1d", 0.5, 0, 0.5], ["Au", "1e", 0, 0.5, 0], ["Au", "2s", 0.5, 0, 0.1669], ["Al", "2r", 0, 0.5, 0.3343]], "relaxed_in": "r²SCAN", "starting_structure": "a calculated one from the Materials Project"}, "values": {"mean_charges_e": {"V": 0.5, "Au": -2.04, "Al": -0.4}, "charges_of_unlike_sites_e": {"V1": 0.68, "V2": 0.41, "V3": 0.7, "V4": 0.41, "V5": 0.41, "V6": 0.52, "V7": 0.41}, "mean_basin_volumes_Å3": {"V": 12.4, "Au": 22.8, "Al": 15.3}}, "ground_state": {"method": "r²SCAN", "program": "our DFT code", "energy_above_hull_meV_per_atom": 21, "magnetic_order": "ferrimagnetic", "kind_of_order_is_decided_in_this_method": false}, "notes_on_the_results": {"notes": ["The remaining notes are on the crystal's structure and ground state.", "In its magnetic order, a distortion strains the crystal by up to 0.5% and shifts atoms by up to 0.06 Å, which is averaged out in the structure that is given."]}, "run_times": {"this_property": ["Our DFT code, r²SCAN single point with Bader charges (24 atoms, 256 k-points, spin-polarised): 20 min on 16 vCPUs (Intel Xeon)."]}}